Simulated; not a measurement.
{"formula": "NiSnSb", "space_group": "Pmn2_1", "property": "electric field gradients and quadrupole couplings", "method": {"name": "r²SCAN", "program": "our DFT code", "known_error": "In our tests on 74 crystals, 83 quadrupole couplings of various elements lay typically 10% from the measured ones, and within 25% four times in five, though small ones can be far off."}, "notes": ["The gradients are for atoms at rest. Vzz is the tensor's principal value of largest size. A coupling is the size of eQVzz/h, for the isotope's tabulated quadrupole moment Q (Stone, IAEA, INDC(NDS)-0833, 2021).", "Spin–orbit coupling is left out, which can move the gradients at and beside Sn and Sb. In our tests it moved some heavy elements' by next to nothing, and Bi's in Bi₂Se₃ by over half.", "The gradient at Ni is less sure than the known error says. In our repeats of gradients over 0.3 × 10²¹ V/m² that passed our other checks, our DFT code's and VASP's sizes differed by over a quarter at 17 of 48 sites of Ni and 12 of 44 of Ir, against 4% of all others.", "The remaining notes are on the crystal's structure and ground state.", "r²SCAN puts grey tin, the reference for Sn, about 0.1 eV per atom too far below white tin, the metal (against the real difference in Mehl et al., arXiv:2010.07168). So a metal's formation energy can be about 0.1 eV too high for each Sn atom, as our fit to measured intermetallics also finds, with a wide scatter. That changes its energy above the hull only where elemental Sn is a competing phase."], "caution": "Some of these results are doubtful; see the notes after them.", "values": {"sites": {"Ni": {"Vzz_1e21_V_per_m2": -2.41, "asymmetry": 0.62, "isotope": "61Ni", "quadrupole_coupling_size_MHz": 9.45, "highest_NQR_line_MHz": 5.02}, "Sn": {"Vzz_1e21_V_per_m2": -13.0, "asymmetry": 0.11}, "Sb": {"Vzz_1e21_V_per_m2": -12.8, "asymmetry": 0.36, "Vzz_axis": "towards a neighbouring Ni", "isotope": "121Sb", "quadrupole_coupling_size_MHz": 168, "highest_NQR_line_MHz": 49.3}}}, "structure": {"cell": {"a": 3.569, "b": 5.374, "c": 6.513}, "sites": [["Ni", "2a", 0, 0.2386, 0], ["Sn", "2a", 0, 0.4594, 0.3519], ["Sb", "2a", 0, 0.046, 0.6436]], "relaxed_in": "r²SCAN", "starting_structure": "a calculated one from the Alexandria database"}, "ground_state": {"method": "r²SCAN", "program": "our DFT code", "energy_above_hull_meV_per_atom": 36, "magnetic_order": "none"}, "notes_on_the_results": {"notes": ["By Löwdin's projections, Sb's p orbital along the axis of Vzz holds 1.20 electrons, and the two across it 1.08 each on average. These counts move charge from anions to cations, so they compare only between sites with like neighbours, and to about 0.03 electron. In our tests an imbalance of under 0.2 electron followed the gradient poorly.", "At Ni and Sn, a coarser mesh of k-points may change the gradient by up to a quarter, or by 0.04 × 10²¹ V/m² where it is small."]}, "run_times": {"this_property": ["Our DFT code, r²SCAN single point with electric field gradients (6 atoms, 3,168 k-points): 30 s on 16 vCPUs (AMD EPYC).", "Our DFT code, r²SCAN single point with electric field gradients (6 atoms, 1,456 k-points): 55 s on 4 vCPUs (AMD EPYC).", "Our DFT code, r²SCAN single point (6 atoms, 700 k-points): 50 s on 4 vCPUs (AMD EPYC).", "Together these used 15 vCPU-minutes."]}}